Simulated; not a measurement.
{"formula": "BaYCuTe2Se", "space_group": "Cmcm", "property": "band gap under pressure", "method": {"name": "r²SCAN+rVV10, from cells of slightly less and more volume with the shape and atoms relaxed, at 0 K", "program": "dft", "known_error": "In our tests of r²SCAN on nine mostly stiff crystals without moments, the gap's dE/d ln V was on average 1.0 eV from the measured one and its dE/dP 7 meV per GPa, though a soft crystal's error per GPa can be many times that."}, "notes": ["The slopes leave out spin–orbit coupling, which can change them.", "The remaining notes are on the crystal's structure and ground state.", "r²SCAN+rVV10 puts Cu's and Ag's filled d levels too high, so such a compound's gap is typically 0.6 to 1.1 eV too narrow, and can close.", "With spin–orbit coupling a gap in r²SCAN+rVV10 is usually too narrow, so it needn't be nearer the real one than the gap without."], "caution": "Some of these results are doubtful; see the notes after them.", "values": {"gap_slope_with_pressure_meV_per_GPa": -53.4, "gap_slope_with_log_volume_eV": 2.56, "least_direct_gap_slope_with_log_volume_eV": 0.72, "hydrostatic_bulk_modulus_GPa": 47.9}, "structure": {"cell": {"a": 4.327, "b": 14.663, "c": 10.849}, "sites": [["Ba", "4c", 0, 0.2693, 0.25], ["Y", "4a", 0, 0, 0], ["Cu", "4c", 0, 0.5293, 0.25], ["Te", "8f", 0, 0.3595, 0.5609], ["Se", "4c", 0, 0.9383, 0.25]], "relaxed_in": "r²SCAN+rVV10", "starting_structure": "a calculated one from the Open Quantum Materials Database"}, "ground_state": {"method": "r²SCAN+rVV10", "program": "dft", "energy_above_hull_meV_per_atom": 0, "band_gap_eV": 0.81, "band_gap_with_spin_orbit_eV": 0.67, "magnetic_order": "none"}, "notes_on_the_results": {"notes": ["With 2% less and more volume (steps of 0.02 in ln V), and the shape and atoms relaxed, the pressure changes by +1.00 and −0.91 GPa, which is a bulk modulus of 47.9 GPa. Each 1% of volume changes a by 0.33%, b by 0.41% and c by 0.27%.", "The r²SCAN+rVV10 gap changes by −52 meV when squeezed and by +50 meV when stretched, so dE/d ln V is 2.56 eV and dE/dP is −53.4 meV per GPa.", "The least direct gap changes by −14 meV when squeezed and by +15 meV when stretched, so its dE/d ln V is 0.72 eV and its dE/dP is −15.0 meV per GPa.", "A slope of under 1 eV in the volume is within the method's error, so even its sign is unsure."]}, "run_times": {"this_property": ["r²SCAN+rVV10 relaxation in a fixed cell, 6 runs (12 atoms, 120 k-points): from 9 s (1 step) to 34 s (5 steps) on 16 vCPUs (AMD EPYC), summing to 1.9 min.", "r²SCAN+rVV10 single point with band energies, 3 runs (12 atoms, 80 k-points, bands at 54 k-points): 12 to 15 s each on 16 vCPUs, summing to 39 s.", "Together these used 41 vCPU-minutes."]}}